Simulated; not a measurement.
{"formula": "La2Ag3Au", "space_group": "Pmm2", "property": "orbital make-up of the electronic states", "method": {"name": "r²SCAN, with Löwdin's projections of the states", "program": "our DFT code", "known_error": "In our tests on 61 crystals, our DFT code and VASP agreed within 0.05 eV on a centre and 1 point on a share nine times in ten, but another choice of orbitals often changes a share by 10 to 60% of itself, and typically moves a centre by 0.1 eV, or by 0.3 for an early metal's d and 0.7 for a metal's p."}, "notes": ["Our DFT code projects the states on free atoms' orbitals, made orthogonal by Löwdin's method, and our own script averages over energy, so counts and shares are approximate.", "A shell's centre is the mean energy of the middle 80% of its filled states, over all its element's atoms, and its marks are the means around their 10% and 90% points. Its count includes its share of the bonds, so a formally empty shell has one too.", "Energies are from the Fermi level, and states are counted down to −12 eV, or −17 for La 5d. A shell may have gaps between its marks, so its centre is a mean and needn't be a level. Weight in a distant band can pull a mark far out, and the centre too.", "Densities of states are of both spins, and are converged to about 5%, except beside narrow peaks and in dips. Those at the Fermi level are averaged over about 0.1 eV, so beside a steep edge they take in its tail.", "The rest of the states lies in shells that aren't named, such as most elements' outer s, or in no orbital, as between the atoms. Most metals' empty p shells aren't projected on, so their neighbours' counts and shares take in part of that weight.", "The d shell of La is wide enough to take in part of the neighbours' states, so its weight in the filled states and at the Fermi level can be too high.", "The f shell of La is empty in the free atom, so its count is mixed in from other states, and its weight in the filled states and at the Fermi level depends much on the projection.", "These states are calculated without spin–orbit coupling, which would split Au 5d."], "structure": {"cell": {"a": 3.735, "b": 4.773, "c": 8.288}, "sites": [["La", "1a", 0, 0, 0], ["La", "1b", 0, 0.5, 0.4792], ["Ag", "1c", 0.5, 0, 0.327], ["Ag", "1c", 0.5, 0, 0.6578], ["Ag", "1d", 0.5, 0.5, 0.8198], ["Au", "1d", 0.5, 0.5, 0.1547]], "relaxed_in": "r²SCAN", "starting_structure": "a calculated one from the Alexandria database"}, "values": {"filled_shells": {"La 5d": {"electrons_per_atom": 2.2, "centre_eV": -2.2, "lower_mark_eV": -5.6, "upper_mark_eV": -0.2}, "La 4f": {"electrons_per_atom": 0.2, "centre_eV": -1.97, "lower_mark_eV": -5.5, "upper_mark_eV": -0.1}, "Ag 4d": {"electrons_per_atom": 9.8, "centre_eV": -5.03, "lower_mark_eV": -5.9, "upper_mark_eV": -4.0}, "Au 5d": {"electrons_per_atom": 9.6, "centre_eV": -4.75, "lower_mark_eV": -5.9, "upper_mark_eV": -3.7}}, "states_at_the_fermi_level_per_eV_per_atom": 0.76, "mean_states_per_eV_per_atom_in_ranges_from_the_fermi_level": {"−1.5 to 0 eV": 0.42, "−0.3 to 0 eV": 0.81, "0 to 0.3 eV": 0.74, "0 to 1.5 eV": 0.9}, "shares_at_the_fermi_level_percent": {"La 5d": 59, "La 4f": 7, "Ag 4d": 3, "Au 5d": 1, "the rest": 30}, "states_at_the_fermi_level_per_eV_per_atom_of_its_element": {"La 5d": 1.33, "La 4f": 0.16, "Ag 4d": 0.039, "Au 5d": 0.059}}, "ground_state": {"method": "r²SCAN", "program": "our DFT code", "energy_above_hull_meV_per_atom": 26, "magnetic_order": "none"}, "notes_on_the_results": {"notes": ["Within 1.5 eV of the Fermi level the density of states, per eV and atom and averaged over about 0.1 eV, is highest (1.36) at +1.05 eV. Within 1.5 eV of the Fermi level it is lowest (0.25) at −1.20 eV."]}, "run_times": {"this_property": ["Our DFT code, r²SCAN single point with density of states (6 atoms, 400 k-points, 2,016-point k-mesh for the density of states): 39 s on 16 vCPUs (AMD EPYC)."]}}